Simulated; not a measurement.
{"material": "amorphous Al₀.₉Sc₀.₁O₁.₀₉N₀.₂₇ on Si", "family": "amorphous insulators on silicon, germanium and other cubic channels", "design": {"channel": "Si", "host": "Al", "guest": "Sc", "share": 0.1, "nitrogen": 0.2}, "what": "one periodic stack of amorphous Al₀.₉Sc₀.₁O₁.₀₉N₀.₂₇ and Si(001), with two interfaces", "formula": "Al53Sc6N19O76Si88", "method": "A stack is periodic, with two abrupt interfaces on Si(001), and has no native oxide, interlayer, hydrogen or fixed charge. The insulator has just enough extra anions to take the electrons of the faces' cut bonds. The insulator was melted and quenched between the faces by the learned potential PET-MAD, with every mass set to 25 u, under restraints that keep the channel whole, its back bonds free of anions, the anions apart and the film unpolarised. Then r²SCAN relaxed it for up to about eight steps at one k-point, with the channel's inner planes held, and lined up the two sides by the potentials at their atoms. The insulator's edges are medians over 6 cells of the glass alone, which PET-MAD quenched and r²SCAN relaxed. They are from PBE0 with 1/ε∞ of exact exchange, in one snapshot of PET-MAD's zero-point and 300 K vibrations. The channel's edges are HSE06's at r²SCAN's lattice, with the valence edge raised as spin–orbit coupling raises r²SCAN's. The code is our DFT code, but for the channel's lattice and spin–orbit shift and the glass's ε∞, which are VASP's.", "check_against_measurements": {"summary": "This method failed its check, against internal photoemission from one group on 12 channels and photoemission from seven groups on silicon. Between channels, a change in the insulator's conduction edge over the channel's valence edge was 0.68 eV off (root mean square), where 0.5 was allowed and predicting no change gives 0.70. A change of insulator was 0.69 eV off for electrons, against 0.64, and 0.87 for holes, against 0.92. Without silica, both were about twice as far off as predicting no change. Against internal photoemission, the conduction edges of insulators other than silica lay 0.5 eV too low on silicon, on average, and 0.5 eV too high on germanium. Barriers for holes were 0.7 eV too high on average, and Al₂O₃'s and HfO₂'s on silicon 0.9 to 2.3 eV too high. Nine of the alloy channels weren't compared, SiGe among them. The channel's gap, which the barrier for electrons subtracts, is unchecked, as are the density, the permittivity and the bonds.", "properties": {}}, "caveats": ["The potential feels no long-range field, and it sets where the ions near the interface end up, and so the interface's dipole. Melting eight pairs again in r²SCAN moved their mean barriers by up to 0.7 eV, and the standard errors leave that out.", "A stack has a gap if r²SCAN gives it over 0.3 eV at its one k-point. The others are averaged in, and the mean is unsound if they are the majority.", "By our own rule, a cell is partly crystallised if its cations' strongest Bragg peak is over half a perfect crystal's. Glassy ones have 0.15 to 0.4 of it, and some lie between.", "The hybrid's gaps of these glasses can miss those of real films by about 2 eV either way. Silica's is 9.9 eV against a measured 8.9 (Afanas'ev and Stesmans, 2000)."], "why_null": "On silicon, melts by this potential put the conduction edges of Al₂O₃, AlN and ZrO₂ 0.9 to 1.7 eV below those from internal photoemission, so such melts' barriers are left null where the cations are mostly Al or mostly Zr.", "against_photoemission": "This very pair wasn't compared. In the check's Al₂O₃ on Si, the insulator's conduction edge over the channel's valence edge is 1.37 eV below the median of 4 series of measurements (whose values span 0.6 eV), and the barrier for holes is 1.87 eV above the median of 6 series of measurements (whose values span 1.0 eV). Nitrogen moves the valence edge, and this design may miss by another amount.", "this_stack": {"electron_barrier_ev": null, "hole_barrier_ev": null, "r2scan_gap_at_one_k_point_ev": 0.874}, "mean_of_all_stacks": {"electron_barrier_ev": null, "hole_barrier_ev": null, "percent_with_a_gap": 100.0}, "partly_crystallised": false, "strongest_bragg_peak_of_the_cations": 0.273, "mean_atom_of_the_channel_faces": {"bonds_to_insulator_anions": 1.938, "bonds_to_insulator_cations": 0.188, "bonds_along_the_face": 0.0, "share_with_under_four_bonds": 0.125}, "largest_force_left_ev_angstrom": 0.088, "quench_ps": 13.8, "structure_from_learned_potential": {"lattice_angstrom": [[10.88, 0.0, 0.0], [0.0, 10.88, 0.0], [0.0, 0.0, 30.916]], "sites_fractional": [["Si", 0.0239, 0.0283, 0.4457], ["Si", 0.3056, 0.3035, 0.4466], ["Si", 0.0055, 0.4895, 0.4437], ["Si", 0.2846, 0.7884, 0.424], ["Si", 0.4956, 0.9793, 0.4472], ["Si", 0.7301, 0.2175, 0.4373], ["Si", 0.5118, 0.5028, 0.4309], ["Si", 0.7147, 0.7218, 0.4405], ["Si", 0.1424, 0.3796, 0.3997], ["Si", 0.3826, 0.1295, 0.4048], ["Si", 0.1156, 0.8844, 0.397], ["Si", 0.3802, 0.6264, 0.3906], ["Si", 0.6364, 0.3697, 0.3931], ["Si", 0.8833, 0.1217, 0.3967], ["Si", 0.6179, 0.8695, 0.3966], ["Si", 0.876, 0.6195, 0.4012], ["Si", 0.0075, 0.2541, 0.3544], ["Si", 0.2549, 0.0083, 0.3552], ["Si", 0.9959, 0.7488, 0.3543], ["Si", 0.2496, 0.5008, 0.3508], ["Si", 0.4994, 0.2461, 0.3531], ["Si", 0.7518, 0.997, 0.3536], ["Si", 0.5025, 0.7545, 0.3489], ["Si", 0.7572, 0.502, 0.352], ["Si", 0.125, 0.125, 0.3079], ["Si", 0.375, 0.375, 0.3079], ["Si", 0.125, 0.625, 0.3079], ["Si", 0.375, 0.875, 0.3079], ["Si", 0.625, 0.125, 0.3079], ["Si", 0.875, 0.375, 0.3079], ["Si", 0.625, 0.625, 0.3079], ["Si", 0.875, 0.875, 0.3079], ["Si", 0.0, 0.0, 0.2639], ["Si", 0.25, 0.25, 0.2639], ["Si", 0.0, 0.5, 0.2639], ["Si", 0.25, 0.75, 0.2639], ["Si", 0.5, 0.0, 0.2639], ["Si", 0.75, 0.25, 0.2639], ["Si", 0.5, 0.5, 0.2639], ["Si", 0.75, 0.75, 0.2639], ["Si", 0.125, 0.375, 0.2199], ["Si", 0.375, 0.125, 0.2199], ["Si", 0.125, 0.875, 0.2199], ["Si", 0.375, 0.625, 0.2199], ["Si", 0.625, 0.375, 0.2199], ["Si", 0.875, 0.125, 0.2199], ["Si", 0.625, 0.875, 0.2199], ["Si", 0.875, 0.625, 0.2199], ["Si", 0.0, 0.25, 0.176], ["Si", 0.25, 0.0, 0.176], ["Si", 0.0, 0.75, 0.176], ["Si", 0.25, 0.5, 0.176], ["Si", 0.5, 0.25, 0.176], ["Si", 0.75, 0.0, 0.176], ["Si", 0.5, 0.75, 0.176], ["Si", 0.75, 0.5, 0.176], ["Si", 0.125, 0.125, 0.132], ["Si", 0.375, 0.375, 0.132], ["Si", 0.125, 0.625, 0.132], ["Si", 0.375, 0.875, 0.132], ["Si", 0.625, 0.125, 0.132], ["Si", 0.875, 0.375, 0.132], ["Si", 0.625, 0.625, 0.132], ["Si", 0.875, 0.875, 0.132], ["Si", 0.9998, 0.999, 0.0869], ["Si", 0.248, 0.2536, 0.0875], ["Si", 0.9997, 0.5035, 0.0874], ["Si", 0.2499, 0.7494, 0.0858], ["Si", 0.4972, 0.0037, 0.0898], ["Si", 0.751, 0.2501, 0.0895], ["Si", 0.5, 0.5023, 0.0874], ["Si", 0.7506, 0.7523, 0.0868], ["Si", 0.1232, 0.376, 0.0423], ["Si", 0.3778, 0.132, 0.0452], ["Si", 0.1215, 0.8748, 0.0411], ["Si", 0.3929, 0.6348, 0.0398], ["Si", 0.631, 0.3792, 0.0464], ["Si", 0.8745, 0.128, 0.0449], ["Si", 0.6244, 0.8849, 0.0463], ["Si", 0.8836, 0.6359, 0.0418], ["Si", 0.9725, 0.2685, 0.9994], ["Si", 0.2739, 0.9843, 0.0044], ["Si", 0.0251, 0.731, 0.992], ["Si", 0.2226, 0.543, 0.0103], ["Si", 0.5246, 0.2381, 0.0032], ["Si", 0.7274, 0.0268, 0.0015], ["Si", 0.4948, 0.7927, 0.9954], ["Si", 0.7794, 0.4839, 0.0049], ["O", 0.259, 0.1461, 0.8189], ["Al", 0.4913, 0.0047, 0.7439], ["O", 0.0306, 0.7129, 0.6331], ["Al", 0.7533, 0.3881, 0.8423], ["Al", 0.3346, 0.689, 0.5618], ["O", 0.3076, 0.2926, 0.6803], ["O", 0.7516, 0.1674, 0.6888], ["Al", 0.2537, 0.133, 0.688], ["Al", 0.5037, 0.8812, 0.553], ["O", 0.6019, 0.5963, 0.4634], ["N", 0.4289, 0.9298, 0.7998], ["O", 0.8845, 0.5139, 0.7148], ["O", 0.1109, 0.3707, 0.8364], ["O", 0.4167, 0.4078, 0.4542], ["O", 0.128, 0.9187, 0.7015], ["Al", 0.4791, 0.5131, 0.8529], ["Sc", 0.0297, 0.0041, 0.652], ["Al", 0.8088, 0.2062, 0.6343], ["N", 0.587, 0.4322, 0.8161], ["O", 0.4691, 0.3071, 0.9616], ["O", 0.0175, 0.1947, 0.9571], ["O", 0.8771, 0.451, 0.8813], ["Al", 0.1456, 0.5513, 0.5337], ["Al", 0.8921, 0.309, 0.5097], ["Al", 0.5843, 0.7901, 0.7162], ["Al", 0.3072, 0.4522, 0.5802], ["N", 0.8696, 0.3726, 0.9812], ["Sc", 0.8734, 0.722, 0.6715], ["O", 0.6211, 0.4632, 0.5563], ["N", 0.4094, 0.3203, 0.5881], ["Al", 0.4372, 0.2931, 0.6454], ["Al", 0.9107, 0.789, 0.8878], ["O", 0.7498, 0.0439, 0.5423], ["N", 0.0062, 0.2177, 0.5401], ["O", 0.3125, 0.0562, 0.7364], ["O", 0.1278, 0.1294, 0.4579], ["O", 0.1593, 0.7045, 0.5545], ["Sc", 0.9348, 0.0319, 0.551], ["O", 0.0088, 0.1408, 0.8144], ["Al", 0.0253, 0.5812, 0.7365], ["O", 0.4871, 0.711, 0.537], ["O", 0.1199, 0.0163, 0.8862], ["N", 0.9245, 0.3229, 0.6372], ["Al", 0.646, 0.6444, 0.9255], ["O", 0.2224, 0.028, 0.9565], ["Al", 0.7729, 0.7969, 0.5363], ["Al", 0.0035, 0.3459, 0.5854], ["O", 0.9177, 0.3796, 0.4601], ["N", 0.3869, 0.3751, 0.8731], ["Al", 0.7601, 0.9992, 0.7012], ["O", 0.9119, 0.8319, 0.5593], ["O", 0.5149, 0.1688, 0.8405], ["Al", 0.8033, 0.3961, 0.9273], ["O", 0.8878, 0.9047, 0.6813], ["O", 0.2389, 0.7852, 0.9026], ["Al", 0.1254, 0.7334, 0.8086], ["O", 0.3116, 0.5422, 0.5307], ["O", 0.6289, 0.1049, 0.4486], ["Al", 0.0069, 0.8978, 0.7396], ["Al", 0.0285, 0.9925, 0.8389], ["Al", 0.4924, 0.0023, 0.848], ["N", 0.141, 0.6311, 0.9773], ["O", 0.6328, 0.9972, 0.8792], ["O", 0.5554, 0.5267, 0.9045], ["N", 0.113, 0.9043, 0.7958], ["O", 0.4491, 0.6652, 0.8444], ["N", 0.4563, 0.8925, 0.6977], ["Al", 0.2615, 0.9831, 0.5894], ["Al", 0.4274, 0.7551, 0.8], ["O", 0.869, 0.0623, 0.6147], ["N", 0.5705, 0.7767, 0.9487], ["Al", 0.2565, 0.3926, 0.7226], ["O", 0.2737, 0.283, 0.4987], ["O", 0.8804, 0.4188, 0.552], ["Al", 0.4883, 0.003, 0.6494], ["O", 0.8999, 0.927, 0.8619], ["Al", 0.8763, 0.1555, 0.7805], ["Al", 0.2179, 0.3936, 0.8808], ["Al", 0.5235, 0.3668, 0.9134], ["O", 0.9129, 0.2821, 0.747], ["Al", 0.0484, 0.7879, 0.5826], ["Al", 0.5452, 0.5052, 0.7622], ["Al", 0.5768, 0.3121, 0.5706], ["O", 0.3352, 0.5914, 0.6107], ["N", 0.1363, 0.4963, 0.7015], ["N", 0.1361, 0.451, 0.5834], ["Al", 0.775, 0.5201, 0.5738], ["O", 0.7471, 0.6378, 0.5367], ["O", 0.6595, 0.85, 0.5715], ["Al", 0.5933, 0.599, 0.5235], ["O", 0.5313, 0.2159, 0.5261], ["Al", 0.2876, 0.8822, 0.6867], ["Al", 0.3419, 0.6424, 0.7338], ["Al", 0.597, 0.2666, 0.7928], ["Al", 0.1307, 0.6737, 0.9145], ["O", 0.3487, 0.8496, 0.5739], ["Al", 0.8209, 0.4129, 0.7541], ["O", 0.9895, 0.7632, 0.9402], ["O", 0.5487, 0.1669, 0.7506], ["N", 0.2999, 0.0144, 0.6464], ["O", 0.3743, 0.0329, 0.8858], ["O", 0.7701, 0.9638, 0.9566], ["O", 0.7548, 0.2385, 0.4904], ["Al", 0.6118, 0.2492, 0.7018], ["N", 0.2607, 0.0932, 0.5473], ["N", 0.7504, 0.2179, 0.8169], ["Sc", 0.1741, 0.5976, 0.6455], ["O", 0.8881, 0.0178, 0.7498], ["O", 0.0943, 0.1574, 0.6785], ["O", 0.6612, 0.9714, 0.6527], ["O", 0.2207, 0.2403, 0.9016], ["N", 0.5063, 0.6763, 0.7529], ["Al", 0.3517, 0.1988, 0.8644], ["O", 0.3772, 0.8854, 0.9881], ["O", 0.5022, 0.1596, 0.6686], ["O", 0.7929, 0.5749, 0.6257], ["O", 0.1378, 0.524, 0.8941], ["Al", 0.0004, 0.5019, 0.8407], ["O", 0.1703, 0.2867, 0.7509], ["O", 0.0711, 0.5542, 0.4845], ["Al", 0.2661, 0.0008, 0.788], ["N", 0.682, 0.3045, 0.899], ["O", 0.9776, 0.7356, 0.7305], ["O", 0.7338, 0.5351, 0.956], ["N", 0.6607, 0.3923, 0.7366], ["Sc", 0.0172, 0.3234, 0.693], ["O", 0.755, 0.7476, 0.8985], ["O", 0.7465, 0.8074, 0.4806], ["O", 0.097, 0.9416, 0.5934], ["O", 0.968, 0.9782, 0.4897], ["Al", 0.1322, 0.2434, 0.8024], ["Al", 0.3745, 0.2078, 0.5429], ["O", 0.6522, 0.9314, 0.7394], ["Al", 0.6402, 0.1069, 0.5073], ["O", 0.5164, 0.015, 0.5906], ["O", 0.6939, 0.6906, 0.6914], ["O", 0.3802, 0.4794, 0.743], ["O", 0.2733, 0.7106, 0.782], ["Sc", 0.7033, 0.5067, 0.6759], ["Al", 0.6771, 0.8851, 0.9199], ["Al", 0.6881, 0.0035, 0.5964], ["O", 0.6227, 0.1309, 0.9886], ["O", 0.8591, 0.4661, 0.8057], ["O", 0.6826, 0.2254, 0.5995], ["O", 0.5282, 0.9737, 0.5012], ["Al", 0.2547, 0.9388, 0.9065], ["O", 0.2735, 0.7142, 0.6886], ["O", 0.5664, 0.3817, 0.6613], ["Al", 0.1516, 0.1708, 0.5132], ["Al", 0.1278, 0.1329, 0.9257], ["Al", 0.6743, 0.1598, 0.8671], ["O", 0.3758, 0.8705, 0.4521], ["O", 0.0276, 0.6999, 0.8607], ["O", 0.0643, 0.5862, 0.7926]]}, "structure_after_r2scan": {"lattice_angstrom": [[10.88, 0.0, 0.0], [0.0, 10.88, 0.0], [0.0, 0.0, 30.916]], "sites_fractional": [["Si", 0.0177, 0.0259, 0.4438], ["Si", 0.3021, 0.3013, 0.4453], ["Si", 0.9995, 0.4868, 0.4427], ["Si", 0.283, 0.7858, 0.4237], ["Si", 0.4941, 0.9773, 0.4464], ["Si", 0.7243, 0.2137, 0.4368], ["Si", 0.5082, 0.4996, 0.4292], ["Si", 0.7102, 0.7182, 0.4392], ["Si", 0.1391, 0.3781, 0.3996], ["Si", 0.3797, 0.128, 0.4047], ["Si", 0.113, 0.8817, 0.3967], ["Si", 0.3779, 0.6239, 0.3896], ["Si", 0.6342, 0.367, 0.3927], ["Si", 0.8786, 0.1217, 0.3961], ["Si", 0.6161, 0.8676, 0.396], ["Si", 0.8725, 0.6179, 0.4007], ["Si", 0.0054, 0.2529, 0.354], ["Si", 0.2537, 0.0066, 0.355], ["Si", 0.9943, 0.7467, 0.3538], ["Si", 0.2469, 0.4981, 0.3503], ["Si", 0.497, 0.244, 0.3528], ["Si", 0.7497, 0.9955, 0.353], ["Si", 0.5011, 0.7534, 0.3484], ["Si", 0.755, 0.5, 0.3516], ["Si", 0.125, 0.125, 0.3079], ["Si", 0.375, 0.375, 0.3079], ["Si", 0.125, 0.625, 0.3079], ["Si", 0.375, 0.875, 0.3079], ["Si", 0.625, 0.125, 0.3079], ["Si", 0.875, 0.375, 0.3079], ["Si", 0.625, 0.625, 0.3079], ["Si", 0.875, 0.875, 0.3079], ["Si", 0.0, 0.0, 0.2639], ["Si", 0.25, 0.25, 0.2639], ["Si", 0.0, 0.5, 0.2639], ["Si", 0.25, 0.75, 0.2639], ["Si", 0.5, 0.0, 0.2639], ["Si", 0.75, 0.25, 0.2639], ["Si", 0.5, 0.5, 0.2639], ["Si", 0.75, 0.75, 0.2639], ["Si", 0.125, 0.375, 0.2199], ["Si", 0.375, 0.125, 0.2199], ["Si", 0.125, 0.875, 0.2199], ["Si", 0.375, 0.625, 0.2199], ["Si", 0.625, 0.375, 0.2199], ["Si", 0.875, 0.125, 0.2199], ["Si", 0.625, 0.875, 0.2199], ["Si", 0.875, 0.625, 0.2199], ["Si", 0.0, 0.25, 0.176], ["Si", 0.25, 0.0, 0.176], ["Si", 0.0, 0.75, 0.176], ["Si", 0.25, 0.5, 0.176], ["Si", 0.5, 0.25, 0.176], ["Si", 0.75, 0.0, 0.176], ["Si", 0.5, 0.75, 0.176], ["Si", 0.75, 0.5, 0.176], ["Si", 0.125, 0.125, 0.132], ["Si", 0.375, 0.375, 0.132], ["Si", 0.125, 0.625, 0.132], ["Si", 0.375, 0.875, 0.132], ["Si", 0.625, 0.125, 0.132], ["Si", 0.875, 0.375, 0.132], ["Si", 0.625, 0.625, 0.132], ["Si", 0.875, 0.875, 0.132], ["Si", 0.9984, 0.0003, 0.0872], ["Si", 0.2466, 0.2532, 0.0873], ["Si", 0.9988, 0.5027, 0.087], ["Si", 0.249, 0.7494, 0.0857], ["Si", 0.4969, 0.0031, 0.0893], ["Si", 0.7502, 0.2495, 0.0893], ["Si", 0.5, 0.5019, 0.0878], ["Si", 0.7489, 0.7522, 0.0868], ["Si", 0.118, 0.3708, 0.0412], ["Si", 0.3738, 0.1291, 0.0446], ["Si", 0.1168, 0.8741, 0.0414], ["Si", 0.3915, 0.6322, 0.0401], ["Si", 0.6267, 0.376, 0.0462], ["Si", 0.8704, 0.124, 0.0443], ["Si", 0.6218, 0.8816, 0.0455], ["Si", 0.8766, 0.6312, 0.0413], ["Si", 0.9656, 0.2638, 0.9984], ["Si", 0.2704, 0.9796, 0.004], ["Si", 0.0184, 0.7294, 0.9933], ["Si", 0.2212, 0.5387, 0.0114], ["Si", 0.5212, 0.234, 0.003], ["Si", 0.7229, 0.0233, 0.0004], ["Si", 0.4908, 0.789, 0.995], ["Si", 0.7734, 0.4776, 0.0039], ["O", 0.2473, 0.1413, 0.819], ["Al", 0.4782, 0.0001, 0.7434], ["O", 0.0181, 0.7045, 0.6316], ["Al", 0.7405, 0.3789, 0.8402], ["Al", 0.3283, 0.6859, 0.5603], ["O", 0.2903, 0.2813, 0.6801], ["O", 0.7397, 0.1632, 0.6869], ["Al", 0.2427, 0.1206, 0.6883], ["Al", 0.4981, 0.8766, 0.5524], ["O", 0.5985, 0.5947, 0.4614], ["N", 0.4173, 0.9211, 0.7992], ["O", 0.8757, 0.5146, 0.712], ["O", 0.0993, 0.3751, 0.8403], ["O", 0.4128, 0.4062, 0.4533], ["O", 0.1197, 0.9095, 0.6999], ["Al", 0.4688, 0.5005, 0.8511], ["Sc", 0.0159, 0.9977, 0.652], ["Al", 0.8008, 0.2027, 0.633], ["N", 0.5749, 0.4197, 0.8134], ["O", 0.4636, 0.3031, 0.9617], ["O", 0.0077, 0.1878, 0.9562], ["O", 0.8636, 0.443, 0.8788], ["Al", 0.1376, 0.551, 0.5324], ["Al", 0.8866, 0.3052, 0.5087], ["Al", 0.5728, 0.788, 0.7155], ["Al", 0.2999, 0.4491, 0.5777], ["N", 0.8631, 0.3675, 0.9799], ["Sc", 0.863, 0.71, 0.6726], ["O", 0.6075, 0.4608, 0.5535], ["N", 0.3966, 0.3137, 0.5866], ["Al", 0.4185, 0.2859, 0.6446], ["Al", 0.9074, 0.766, 0.8873], ["O", 0.741, 0.0389, 0.5426], ["N", 0.0009, 0.212, 0.5381], ["O", 0.3026, 0.0533, 0.7373], ["O", 0.1222, 0.1268, 0.4556], ["O", 0.1519, 0.7032, 0.554], ["Sc", 0.9264, 0.0278, 0.5493], ["O", 0.9974, 0.1362, 0.8151], ["Al", 0.0183, 0.5748, 0.7333], ["O", 0.4801, 0.7088, 0.5346], ["O", 0.1098, 0.0105, 0.8857], ["N", 0.9294, 0.3052, 0.6353], ["Al", 0.6367, 0.6349, 0.9246], ["O", 0.2139, 0.0209, 0.9563], ["Al", 0.7678, 0.7871, 0.5354], ["Al", 0.0002, 0.3395, 0.5837], ["O", 0.9123, 0.376, 0.4591], ["N", 0.3812, 0.3615, 0.872], ["Al", 0.7494, 0.9938, 0.7009], ["O", 0.9054, 0.8281, 0.5575], ["O", 0.5061, 0.1559, 0.8398], ["Al", 0.7935, 0.3874, 0.9257], ["O", 0.8775, 0.8967, 0.6812], ["O", 0.2276, 0.7799, 0.9008], ["Al", 0.1159, 0.7219, 0.8059], ["O", 0.303, 0.541, 0.5286], ["O", 0.6237, 0.1012, 0.4484], ["Al", 0.9982, 0.892, 0.7386], ["Al", 0.0186, 0.9841, 0.8385], ["Al", 0.483, 0.9901, 0.848], ["N", 0.1436, 0.6407, 0.9829], ["O", 0.6253, 0.9858, 0.8785], ["O", 0.548, 0.5171, 0.9022], ["N", 0.1035, 0.8959, 0.7953], ["O", 0.4384, 0.6522, 0.8416], ["N", 0.4447, 0.8885, 0.6971], ["Al", 0.2522, 0.9782, 0.5884], ["Al", 0.4167, 0.7456, 0.7981], ["O", 0.8519, 0.0528, 0.6136], ["N", 0.5648, 0.7693, 0.948], ["Al", 0.2447, 0.3851, 0.7224], ["O", 0.2684, 0.2781, 0.4969], ["O", 0.8749, 0.4134, 0.5512], ["Al", 0.4803, 0.998, 0.6488], ["O", 0.8981, 0.9038, 0.8608], ["Al", 0.8665, 0.1515, 0.7797], ["Al", 0.2142, 0.3866, 0.8838], ["Al", 0.5154, 0.3575, 0.9125], ["O", 0.8983, 0.2782, 0.7455], ["Al", 0.0392, 0.7839, 0.5824], ["Al", 0.534, 0.4966, 0.7604], ["Al", 0.5644, 0.3119, 0.57], ["O", 0.3299, 0.5864, 0.6085], ["N", 0.1282, 0.4889, 0.6986], ["N", 0.1292, 0.4491, 0.5816], ["Al", 0.7634, 0.5083, 0.5728], ["O", 0.7424, 0.6288, 0.5355], ["O", 0.6542, 0.8388, 0.5707], ["Al", 0.587, 0.5969, 0.5218], ["O", 0.5237, 0.2125, 0.5257], ["Al", 0.2783, 0.872, 0.6845], ["Al", 0.3331, 0.6341, 0.7313], ["Al", 0.5804, 0.2515, 0.7944], ["Al", 0.1364, 0.6626, 0.9201], ["O", 0.3427, 0.846, 0.5729], ["Al", 0.8087, 0.4121, 0.75], ["O", 0.986, 0.7483, 0.94], ["O", 0.5361, 0.1644, 0.7489], ["N", 0.2921, 0.0082, 0.6453], ["O", 0.3652, 0.0241, 0.8853], ["O", 0.7649, 0.9588, 0.9556], ["O", 0.749, 0.2343, 0.4897], ["Al", 0.5997, 0.2478, 0.7002], ["N", 0.2534, 0.0856, 0.5451], ["N", 0.7384, 0.2085, 0.8159], ["Sc", 0.1641, 0.589, 0.6424], ["O", 0.8799, 0.0131, 0.749], ["O", 0.0829, 0.1431, 0.6822], ["O", 0.6512, 0.9621, 0.653], ["O", 0.2132, 0.2308, 0.9016], ["N", 0.4967, 0.6684, 0.7506], ["Al", 0.3422, 0.1891, 0.8644], ["O", 0.3742, 0.8826, 0.9868], ["O", 0.4933, 0.1562, 0.6664], ["O", 0.7775, 0.5607, 0.625], ["O", 0.1684, 0.5127, 0.9101], ["Al", 0.9787, 0.4997, 0.8361], ["O", 0.1554, 0.29, 0.7539], ["O", 0.0633, 0.5546, 0.4832], ["Al", 0.2551, 0.9948, 0.7882], ["N", 0.6726, 0.2945, 0.8977], ["O", 0.9711, 0.7301, 0.7297], ["O", 0.7228, 0.5258, 0.9554], ["N", 0.6509, 0.3954, 0.7315], ["Sc", 0.0101, 0.3125, 0.6924], ["O", 0.7492, 0.7343, 0.8981], ["O", 0.7404, 0.8014, 0.4801], ["O", 0.0873, 0.9375, 0.5933], ["O", 0.9608, 0.9764, 0.488], ["Al", 0.1205, 0.2437, 0.8055], ["Al", 0.3662, 0.2013, 0.5414], ["O", 0.6403, 0.9288, 0.7391], ["Al", 0.6337, 0.1043, 0.5079], ["O", 0.5148, 0.0083, 0.59], ["O", 0.6819, 0.6931, 0.689], ["O", 0.3703, 0.4716, 0.7411], ["O", 0.2628, 0.7014, 0.7793], ["Sc", 0.6709, 0.5099, 0.6733], ["Al", 0.6752, 0.8745, 0.9192], ["Al", 0.6858, 0.9863, 0.5971], ["O", 0.6195, 0.1281, 0.9873], ["O", 0.8419, 0.4609, 0.8029], ["O", 0.6814, 0.2465, 0.5989], ["O", 0.5235, 0.9702, 0.5003], ["Al", 0.2439, 0.9327, 0.906], ["O", 0.2667, 0.7055, 0.6857], ["O", 0.5393, 0.3829, 0.6604], ["Al", 0.1454, 0.1648, 0.5111], ["Al", 0.1187, 0.1253, 0.9257], ["Al", 0.6662, 0.1491, 0.8667], ["O", 0.3743, 0.87, 0.4505], ["O", 0.0169, 0.6652, 0.8599], ["O", 0.0533, 0.5764, 0.7889]]}, "definitions": "The barrier for holes is the channel's valence edge less the insulator's, and that for electrons is the insulator's conduction edge less the channel's. By our own rule, the glass's valence edge passes over one filled level for every 20 anions, which in oxides usually puts it 0.2 to 0.7 eV under the highest, and with nitrogen can put it further. Its conduction edge passes over up to as many empty levels that are spread over fewer than ten atoms.", "run_times": ["r²SCAN and HSE06 on the channel's crystal in our DFT code (8 atoms): 26 s on 16 vCPUs (Intel Xeon).", "melt, quench and vibrations of the glass with PET-MAD, 6 runs (123 atoms): 2,637 to 2,858 s each on 4 vCPUs (AMD EPYC).", "r²SCAN relaxation of the glass in our DFT code, 6 runs (123 atoms): 108 to 182 s each on 16 vCPUs (AMD EPYC).", "levels of the glass in our DFT code, once with HSE06 and twice with dielectric-dependent PBE0, 6 runs (123 atoms): 162 to 481 s each on 16 vCPUs (AMD EPYC, Intel Xeon).", "melt and quench of the insulator on the channel with PET-MAD, 10 runs (242 atoms): 594 to 1,226 s each on 16 vCPUs (AMD EPYC, Intel Xeon).", "r²SCAN relaxation of the stack in our DFT code, 10 runs (242 atoms): 80 to 140 s each on 16 vCPUs (AMD EPYC, Intel Xeon)."]}